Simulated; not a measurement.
{"formula": "Sn3SbAs4", "space_group": "Cmmm", "property": "orbital make-up of the electronic states", "method": {"name": "r²SCAN, with Löwdin's projections of the states", "program": "our DFT code", "known_error": "In our tests on 61 crystals, our DFT code and VASP agreed within 0.05 eV on a centre and 1 point on a share nine times in ten, but another choice of orbitals often changes a share by 10 to 60% of itself, and typically moves a centre by 0.1 eV, or by 0.3 for an early metal's d and 0.7 for a metal's p."}, "notes": ["Our DFT code projects the states on free atoms' orbitals, made orthogonal by Löwdin's method, and our own script averages over energy, so counts and shares are approximate.", "A shell's centre is the mean energy of the middle 80% of its filled states, over all its element's atoms, and its marks are the means around their 10% and 90% points. Its count includes its share of the bonds, so a formally empty shell has one too.", "Energies are from the Fermi level, and states are counted down to −17 eV. A shell may have gaps between its marks, so its centre is a mean and needn't be a level. Weight in a distant band can pull a mark far out, and the centre too.", "Densities of states are of both spins, and are converged to about 5%, except beside narrow peaks and in dips. Those at the Fermi level are averaged over about 0.1 eV, so beside a steep edge they take in its tail.", "The rest of the states lies in shells that aren't named, such as most elements' outer s, or in no orbital, as between the atoms.", "These states are calculated without spin–orbit coupling, which would split Sb 5p and Sn 5p."], "values": {"filled_shells": {"Sn 5s": {"electrons_per_atom": 1.6, "centre_eV": -6.83, "lower_mark_eV": -11.1, "upper_mark_eV": -1.8}, "Sn 5p": {"electrons_per_atom": 2.1, "centre_eV": null, "lower_mark_eV": null, "upper_mark_eV": -1.0}, "Sb 5s": {"electrons_per_atom": 1.8, "centre_eV": -9.03, "lower_mark_eV": -12.8, "upper_mark_eV": -2.5}, "Sb 5p": {"electrons_per_atom": 2.8, "centre_eV": -3.93, "lower_mark_eV": null, "upper_mark_eV": -1.1}, "As 4s": {"electrons_per_atom": 1.7, "centre_eV": -10.85, "lower_mark_eV": -12.8, "upper_mark_eV": -5.1}, "As 4p": {"electrons_per_atom": 3.6, "centre_eV": -3.29, "lower_mark_eV": -7.5, "upper_mark_eV": -0.9}}, "states_at_the_fermi_level_per_eV_per_atom": 0.37, "mean_states_per_eV_per_atom_in_ranges_from_the_fermi_level": {"−1.5 to 0 eV": 0.43, "−0.3 to 0 eV": 0.35, "0 to 0.3 eV": 0.41, "0 to 1.5 eV": 0.35}, "shares_at_the_fermi_level_percent": {"As 4p": 46, "Sn 5p": 21, "Sn 5s": 14, "Sb 5p": 10, "Sb 5s": 4, "As 4s": 4, "the rest": 3}, "states_at_the_fermi_level_per_eV_per_atom_of_its_element": {"Sn 5s": 0.14, "Sn 5p": 0.21, "Sb 5s": 0.11, "Sb 5p": 0.29, "As 4s": 0.027, "As 4p": 0.34}}, "structure": {"cell": {"a": 8.166, "b": 11.523, "c": 4.08}, "sites": [["Sn", "2a", 0, 0, 0], ["Sn", "4f", 0.25, 0.25, 0.5], ["Sb", "2b", 0.5, 0, 0], ["As", "4h", 0.2489, 0, 0.5], ["As", "4i", 0, 0.2498, 0]], "relaxed_in": "r²SCAN", "starting_structure": "a calculated one from the Alexandria database"}, "ground_state": {"method": "r²SCAN", "program": "our DFT code", "energy_above_hull_meV_per_atom": 51, "magnetic_order": "none"}, "notes_on_the_results": {"notes": ["Part of Sn 5p lies far down, among the s bands, which pull its lower mark down to −11.8 eV, and can pull its centre too, which comes out at −4.30 eV, so neither is given as a value.", "Part of Sb 5p lies far down, among the s bands, which pull its lower mark down to −10.1 eV, so that isn't given as a value.", "Within 1.5 eV of the Fermi level the density of states, per eV and atom and averaged over about 0.1 eV, is highest (0.56) at the lower end of that range. Within 1.5 eV of the Fermi level it is lowest (0.18) at +1.00 eV."]}, "run_times": {"this_property": ["Our DFT code, r²SCAN single point with density of states (8 atoms, 324 k-points, 1,600-point k-mesh for the density of states): 26 s on 16 vCPUs (AMD EPYC)."]}}